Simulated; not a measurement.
{"formula": "BaSr2Zn3", "space_group": "P4/mmm", "property": "electric field gradients and quadrupole couplings", "method": {"name": "r²SCAN", "program": "dft", "known_error": "In our tests on 74 crystals, 83 quadrupole couplings of various elements lay typically 10% from the measured ones, and within 25% four times in five, though small ones can be far off."}, "caution": "Some of these results are doubtful; see the notes after them.", "values": {"sites": null}, "structure": {"cell": {"a": 3.949, "c": 11.832}, "sites": [["Ba", "1a", 0, 0, 0], ["Sr", "2g", 0, 0, 0.3383], ["Zn", "1d", 0.5, 0.5, 0.5], ["Zn", "2h", 0.5, 0.5, 0.1811]], "relaxed_in": "r²SCAN", "starting_structure": "a calculated one from the Alexandria database"}, "ground_state": {"method": "r²SCAN", "program": "dft", "energy_above_hull_meV_per_atom": 41, "magnetic_order": "none"}, "notes_on_the_results": {"notes": ["The gradients are for atoms at rest. Vzz is the tensor's principal value of largest size, in 10²¹ V/m², and η its asymmetry. C_Q is the size of eQVzz/h, for ⁶⁷Zn, which has spin 5/2 and Q = +122 mb (Stone, IAEA, INDC(NDS)-0833, 2021). A site's number counts its element's sites in the structure's order. None is given as a value, since a gradient at Zn didn't settle.", "The gradient at Zn1 didn't settle, since its Vzz of about −0.20 changes by 0.10 on a coarser mesh of k-points.", "The gradient at Zn2 didn't settle, since its Vzz of about +0.07 changes by 0.07 on a coarser mesh of k-points.", "Vzz at other sites: Ba −3.71, Sr +1.00.", "At another element's site that isn't called unsure, a coarser mesh of k-points may change the gradient by up to a quarter, or by 0.04 × 10²¹ V/m² where it is small."]}, "run_times": {"this_property": ["r²SCAN single point with electric field gradients (6 atoms, 2,250 k-points): 14 s on 16 vCPUs (AMD EPYC).", "r²SCAN single point with electric field gradients (6 atoms, 1,014 k-points): 19 s on 4 vCPUs (AMD EPYC).", "Together these used 5.0 vCPU-minutes."]}}